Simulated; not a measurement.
{"what": "The passage of one Au atom through monolayer h-BN with a six-atom hole (one ring).", "series": ["Metals through monolayer h-BN with a six-atom hole (one ring) (the metal changes)", "Au through openings in monolayer h-BN (the opening changes)", "Au through sheets with a six-atom hole (one ring) (the sheet changes)"], "method": "Plane-wave PAW DFT in our DFT code, with a smooth cutoff about 510 eV, Gaussian smearing of 0.01 eV, a dipole correction and a search for lower electronic states at each minimum and top. Structures, and every value that names no other method, are from r²SCAN+rVV10 on Γ alone, at its own lattice constant. The values of HSE06+rVV10, rev-vdW-DF2, RPBE are single points at those structures, and not their own minima or saddles. HSE06's rVV10 has our DFT code's own fitted damping. RPBE has no dispersion. The periodic cell is neutral, with one guest, and the sheet free-standing, with no substrate, metal film or field. Energies are static, with no zero-point or thermal terms, and with collinear spin and no spin–orbit coupling.", "search": "The learned potential PET-MAD-S 1.6 proposed the structures: it dropped the atom on up to ten spots of each face (or of one, where they're alike) and put it at 16 random places in the sheet, all within 3.5 Å of the defect's middle. The minima and tops given here were then relaxed in r²SCAN+rVV10, with every atom free and the cell fixed, the tops by a climbing elastic band. The atom was also dropped into the widest channel in r²SCAN+rVV10 itself. The path is the lowest over all those hops, which may be joined through copies by symmetry. Hops that looked far lower than the highest weren't climbed. No path was tried on which the atom stays behind in place of one of the sheet's, so a lower route may exist.", "lab_check": "The barriers are unchecked, as we found no measured one for a metal's passage through a known opening. Against related measurements, mostly on supported sheets or bulk crystals, r²SCAN+rVV10 missed two of our marks. Taking a top under the free atom's energy plus 0.3 eV as passable, it gave 4 of 5 reported outcomes (3 of them inferred with DFT's help), but not the only one that was blocked, Au at bilayer silica. For K on graphene it gave a binding 46% (0.46 eV) stronger, and a height just over 7% lower, than those on graphite, against marks of 25% and 7%. It met our marks on 6 bond lengths in graphene's holes (1.2% off on average; 4 are EXAFS fits of N-doped carbon powders) and on adatoms' sites and magnetism (5 of 6 right, but not Co's site).", "known_errors": "The search can miss a lower path or minimum. A second one, with other random starts and twice the effort, moved 5 of 58 random cases' barriers by over 0.1 eV: one down by 0.4 eV (53%), and four up by 8 to 14%. Another learned potential led DFT to a barrier over 0.1 eV lower in 2 of 27 (by 4 to 5%), and to such a deeper minimum in 1 of 28 (by 7% of its binding). Cells about twice as large moved 10 barriers by 0.05 eV on average (1.5% of their mean, but 45% of the smallest), and their binding energies by up to 7%, though the cases that depend most on the k-mesh weren't among them. In 4 cases VASP, on the same structures, differed by up to 0.02 eV in the barrier (at most 8%) and up to 0.13 eV in the binding energy (29% of that one).", "definitions": "A minimum counts if the guest has pulled none of the sheet's atoms from its place and lies within 4.3 Å of the defect's axis, or else only where no other was found. A landing is the lowest such one that an atom dropped from that side relaxed into, which can lie within the sheet, or at which the proposed paths stopped at over 0.5 Å from the middle on that side, if the way from there has the same top. A barrier is the path's top over that landing, so it leaves out the energy to get away again afterwards. The binding energy is the free atom's and the empty sheet's, less that of the deepest minimum that counts, which needn't lie on the path. A height is over the sheet's middle plane, as that lies about the atom. The solid metal is fcc Au.", "empty_sheet": {"cell": "B33N33", "unstrained_lattice_constant_A": 2.499, "faces_are_alike": true, "widest_straight_channel_radius_to_the_nuclei_A": 2.84, "buckling_A": 0.01, "cell_moment_muB": {"r²SCAN+rVV10": 0.0, "HSE06+rVV10": 0.0, "rev-vdW-DF2": 0.0, "RPBE": 0.0}, "highest_filled_and_lowest_empty_level_from_the_upper_vacuum_eV": {"r²SCAN+rVV10": [-5.41, -2.42], "HSE06+rVV10": [-6.14, -2.23]}, "about": "This is the lowest form that was found from starts near the plain cut. One whose atoms have hopped to other sites could be lower.", "largest_move_as_the_opening_relaxed_A": 0.33}, "free_atom_moment_muB": {"r²SCAN+rVV10": 1.0, "HSE06+rVV10": 1.0, "rev-vdW-DF2": 1.0, "RPBE": 1.0}, "outcome": "From above the atom relaxes as far as it does from below, so no barrier was found on the way in. What holds it back is the depth of its minimum. In r²SCAN+rVV10 the opening holds the atom 3.6 eV more tightly than the perfect sheet does, so getting away costs more than passing.", "energies": {"barrier_from_above_eV": {"r²SCAN+rVV10": 0.0}, "binding_energy_eV": {"r²SCAN+rVV10": 4.13, "HSE06+rVV10": 3.74, "rev-vdW-DF2": 3.92, "RPBE": 3.21}, "deepest_minimum_over_the_solid_metal_eV": {"r²SCAN+rVV10": -0.31}, "deepest_minimum_over_an_adatom_on_the_perfect_sheet_eV": {"r²SCAN+rVV10": -3.59, "HSE06+rVV10": -3.42, "rev-vdW-DF2": -3.55, "RPBE": -3.4}}, "agreement": {"binding_energy": "The 4 functionals span 0.92 eV (22% of r²SCAN+rVV10's value), and agree on the sign."}, "landing_from_above": {"height_A": 0.0, "nearest_neighbours_A": {"B": [2.06]}, "guest_hirshfeld_moment_muB": 0.38, "guest_bader_charge_e": -0.07, "largest_move_of_a_sheet_atom_A": 0.29, "cell_moment_muB": {"r²SCAN+rVV10": 1.0, "HSE06+rVV10": 1.0, "rev-vdW-DF2": 1.0, "RPBE": 1.0}, "highest_filled_and_lowest_empty_level_from_the_upper_vacuum_eV": {"r²SCAN+rVV10": [-3.87, -3.08], "HSE06+rVV10": [-4.33, -2.91]}}, "structures": {"about": "Cartesian positions in Å, from r²SCAN+rVV10, of the guest and of 24 of the sheet's atoms about its way.", "cell": [[14.996, 0.0, 0.0], [-7.498, 12.987, 0.0], [0.0, 0.0, 14.0]], "empty": ["B -1.15 3.59 0.00", "N 0.00 2.84 0.00", "N -1.25 5.06 0.00", "B 2.54 -2.80 0.00", "N 2.46 -1.42 0.00", "B 2.79 1.61 0.00", "N 3.77 0.70 0.00", "B 1.15 3.59 0.00", "N 2.49 2.91 0.01", "N 1.25 5.06 0.00", "B 3.69 -0.80 0.00", "N -3.76 -3.61 0.00", "N -5.00 -1.45 0.00", "B -5.03 1.44 0.00", "N -3.77 0.70 0.00", "B -2.54 -2.80 0.00", "N -1.28 -3.61 0.00", "B -3.69 -0.80 0.00", "N -2.46 -1.42 0.00", "B -2.79 1.61 0.00", "B -3.77 3.64 -0.01", "N -2.49 2.91 -0.01", "B 0.00 -3.22 0.00", "N 1.28 -3.61 0.00"], "landing_from_above": ["Au -0.76 0.44 0.01", "B -1.22 3.58 0.01", "N -0.02 2.86 0.01", "N -1.26 5.05 0.00", "B 2.53 -2.80 0.00", "N 2.44 -1.41 -0.01", "B 2.79 1.60 -0.01", "N 3.77 0.70 -0.02", "B 1.16 3.59 0.01", "N 2.48 2.91 0.00", "N 1.24 5.05 0.01", "B 3.69 -0.79 -0.01", "N -3.75 -3.60 0.02", "N -5.00 -1.44 0.01", "B -5.00 1.45 -0.01", "N -3.75 0.73 0.00", "B -2.53 -2.80 0.02", "N -1.28 -3.60 0.02", "B -3.71 -0.73 0.01", "N -2.49 -1.41 0.01", "B -2.54 1.47 0.00", "B -3.75 3.61 0.00", "N -2.51 2.89 0.00", "B 0.00 -3.22 0.01", "N 1.28 -3.61 0.00"]}, "run_times": ["relaxation with r²SCAN+rVV10 in our DFT code (2 atoms): 4 s on 8 vCPUs (AMD EPYC).", "starting structures, relaxed by the learned potential PET-MAD-S 1.6 (66 atoms): 75 s on 4 vCPUs (AMD EPYC).", "r²SCAN+rVV10 relaxations in our DFT code, with searches for lower electronic states, 22 runs (66 to 67 atoms): 25 to 144 s each on 16 vCPUs (AMD EPYC).", "a search for resting places and paths, by the learned potential PET-MAD-S 1.6 (67 atoms): 176 s on 8 vCPUs (AMD EPYC).", "single points in our DFT code, with searches for lower electronic states, by r²SCAN+rVV10, rev-vdW-DF2, RPBE, 3 runs (1 to 67 atoms): 45 to 184 s each on 16 vCPUs (AMD EPYC).", "HSE06+rVV10 single point in our DFT code, started from r²SCAN+rVV10's, with searches for lower electronic states, 3 runs (1 to 67 atoms): 19 to 24 s each on one H200.", "r²SCAN+rVV10 relaxation of the solid metal in our DFT code (1 atoms): 14 s on 8 vCPUs (AMD EPYC)."]}